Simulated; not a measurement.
{"formula": "RbFeTe2", "space_group": "C2/c", "property": "electric field gradients and quadrupole couplings", "method": {"name": "r²SCAN+rVV10", "program": "dft", "known_error": "In our tests on 74 crystals, none a known magnet or with a U, 83 quadrupole couplings lay typically 10% from the measured ones, but small ones can be far off, and in four salts with nearly degenerate d orbitals Fe's Mössbauer splittings were mostly 1.6 to 3 times too large."}, "notes": ["The gradients are for atoms at rest. Vzz is the tensor's principal value of largest size. A coupling is the size of eQVzz/h, for the isotope's tabulated quadrupole moment Q (Stone, IAEA, INDC(NDS)-0833, 2021).", "Spin–orbit coupling is left out, which can move the gradients at and beside Te. In our tests it moved some heavy elements' by next to nothing, and Bi's in Bi₂Se₃ by over half.", "The gradients are those of the magnetic state, whose order, uneven filling of the orbitals or slight distortion can give a site a gradient or an asymmetry that the structure's symmetry forbids. Where it makes a site's atoms differ, the largest is given. An NQR line leaves out the hyperfine field of that order, which would split it.", "The remaining notes are on the crystal's structure and ground state.", "r²SCAN's large moments can open a gap in a chalcogenide or pnictide of Fe, Co or Ni that is really a metal, as FeSe is, though a real gap may also be over twice as wide.", "r²SCAN+rVV10 can choose the wrong magnetic order, or give one to a crystal that really has none."], "structure": {"cell": {"a": 7.811, "b": 12.753, "c": 6.098, "beta": 113.54}, "sites": [["Rb", "4e", 0, 0.1352, 0.25], ["Fe", "4e", 0, 0.5028, 0.25], ["Te", "8f", 0.2002, 0.3846, 0.1061]], "relaxed_in": "r²SCAN+rVV10", "starting_structure": "a guess, made by putting other elements into another crystal's structure, and relaxing or resizing it with learned potentials"}, "values": {"sites": {"Rb": {"Vzz_1e21_V_per_m2": 1.13, "asymmetry": 0.35, "Vzz_axis": "at 41° to its shortest bond (to Te)", "isotope": "87Rb", "quadrupole_coupling_size_MHz": 3.63, "highest_NQR_line_MHz": 1.85}, "Fe": {"Vzz_1e21_V_per_m2": -0.86, "asymmetry": 0.0}, "Te": {"Vzz_1e21_V_per_m2": -15.6, "asymmetry": 0.54}}}, "ground_state": {"method": "r²SCAN+rVV10", "program": "dft", "energy_above_hull_meV_per_atom": 0, "magnetic_order": "antiferromagnetic"}, "run_times": {"this_property": ["r²SCAN+rVV10 single point with electric field gradients (8 atoms, 150 k-points, spin-polarised): 24 s on 16 vCPUs (AMD EPYC)."]}}